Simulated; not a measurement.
{"series": "Ions by the loss of Cl from NiCl2L (L neutral), in the gas", "what_changes": "the ligand L", "about": "These values are gathered from the members' own records, and the series may have further members that aren't given here. A pair of members is compared in the methods that have both. The methods disagree on it if two put it in opposite orders, each by more than any stated margin, and it's otherwise too close to tell if one is within that margin. Signs are counted likewise. A percentage is null where the mean size is within the margin. Agreement between methods doesn't show that they're right.", "quantities": [{"quantity": "the threshold at 0 K of dissociative attachment, with the electron on what is lost, in eV"}, {"quantity": "the threshold at 0 K of dissociative ionisation, in eV", "methods_and_checks": ["A threshold is the least energy that an electron has to bring for the parts at rest, with no barrier or resonance calculated, and a negative one means that the step gives out energy. Single points in PySCF, in a triple-zeta basis with diffuse functions (quadruple zeta for CCSD(T)), on ωB97X-D3(BJ) structures, with a shared spin–orbit shift and, unless the value is vertical, zero-point energy. A member may never have been made. Each ion has the lowest form that any start reached. Other isomers weren't searched for, and may lie lower. The check that follows covers only the members that are marked as within it. On 16 measured thresholds of dissociative ionisation (of halomethanes, three hydrides and three carbonyls), ωB97M-V is off by a mean of 0.25 eV (2.1%), which passes the limit of 3% that was set beforehand, as do its trends."], "members": [{"member": "e⁻ + NiCl2(cod) → NiCl(cod)⁺ + Cl + 2 e⁻ (L = cod, 1,5-cyclooctadiene)", "note": "The methods disagree on the spin of NiCl(cod)⁺: the singlet is lower in r²SCAN-D4, by up to 0.02 eV. The relaxed NiCl(cod)⁺ is taken as the triplet in every method.", "ωB97M-V": 10.11, "PBE0-D3(BJ)": 9.99, "r²SCAN-D4": 10.12, "B2GP-PLYP-D3(BJ)": 10.03}, {"member": "e⁻ + NiCl2(C2H4) → NiCl(C2H4)⁺ + Cl + 2 e⁻ (L = C2H4, ethylene)", "ωB97M-V": 11.29, "PBE0-D3(BJ)": 11.24, "r²SCAN-D4": 11.38, "B2GP-PLYP-D3(BJ)": 11.27, "CCSD(T)": 11.37}, {"member": "e⁻ + NiCl2(PH3) → NiCl(PH3)⁺ + Cl + 2 e⁻ (L = PH3, phosphine)", "note": "In r²SCAN-D4, NiCl(PH3)⁺ slid away from the electronic state that it started in.", "ωB97M-V": 11.2, "PBE0-D3(BJ)": 11.16, "r²SCAN-D4": 11.28, "B2GP-PLYP-D3(BJ)": 11.12, "CCSD(T)": 11.26}, {"member": "e⁻ + NiCl2(AsH3) → NiCl(AsH3)⁺ + Cl + 2 e⁻ (L = AsH3, arsine)", "note": "In r²SCAN-D4, NiCl(AsH3)⁺ slid away from the electronic state that it started in.", "ωB97M-V": 11.21, "PBE0-D3(BJ)": 11.18, "r²SCAN-D4": 11.29, "B2GP-PLYP-D3(BJ)": 11.14, "CCSD(T)": 11.25}, {"member": "e⁻ + NiCl2(NH3) → NiCl(NH3)⁺ + Cl + 2 e⁻ (L = NH3, ammine)", "note": "In ωB97M-V, NiCl(NH3)⁺ slid away from the electronic state that it started in.", "ωB97M-V": 11.12, "PBE0-D3(BJ)": 11.08, "r²SCAN-D4": 11.17, "B2GP-PLYP-D3(BJ)": 11.11, "CCSD(T)": 11.19}, {"member": "e⁻ + NiCl2(NHMe2) → NiCl(NHMe2)⁺ + Cl + 2 e⁻ (L = NHMe2, dimethylamine)", "note": "In r²SCAN-D4, NiCl(NHMe2)⁺ slid away from the electronic state that it started in.", "ωB97M-V": 10.97, "PBE0-D3(BJ)": 10.91, "r²SCAN-D4": 11.0, "B2GP-PLYP-D3(BJ)": 10.89, "CCSD(T)": 10.99}, {"member": "e⁻ + NiCl2(NMe3) → NiCl(NMe3)⁺ + Cl + 2 e⁻ (L = NMe3, trimethylamine)", "note": "In B2GP-PLYP-D3(BJ), NiCl(NMe3)⁺ slid away from the electronic state that it started in.", "ωB97M-V": 10.84, "PBE0-D3(BJ)": 10.75, "r²SCAN-D4": 10.83, "B2GP-PLYP-D3(BJ)": 10.75}, {"member": "e⁻ + NiCl2(py) → NiCl(py)⁺ + Cl + 2 e⁻ (L = py, pyridine)", "ωB97M-V": 10.71, "PBE0-D3(BJ)": 10.63, "r²SCAN-D4": 10.75, "B2GP-PLYP-D3(BJ)": 10.64}, {"member": "e⁻ + NiCl2(NCMe) → NiCl(NCMe)⁺ + Cl + 2 e⁻ (L = NCMe, acetonitrile)", "ωB97M-V": 10.67, "PBE0-D3(BJ)": 10.62, "r²SCAN-D4": 10.71, "B2GP-PLYP-D3(BJ)": 10.67, "CCSD(T)": 10.75}, {"member": "e⁻ + NiCl2(tmeda) → NiCl(tmeda)⁺ + Cl + 2 e⁻ (L = tmeda, tetramethylethylenediamine)", "ωB97M-V": 9.75, "PBE0-D3(BJ)": 9.63, "r²SCAN-D4": 9.67, "B2GP-PLYP-D3(BJ)": 9.67}, {"member": "e⁻ + NiCl2(OH2) → NiCl(OH2)⁺ + Cl + 2 e⁻ (L = OH2, aqua)", "note": "In r²SCAN-D4, NiCl(OH2)⁺ slid away from the electronic state that it started in.", "ωB97M-V": 11.39, "PBE0-D3(BJ)": 11.35, "r²SCAN-D4": 11.44, "B2GP-PLYP-D3(BJ)": 11.37, "CCSD(T)": 11.42}, {"member": "e⁻ + NiCl2(OMe2) → NiCl(OMe2)⁺ + Cl + 2 e⁻ (L = OMe2, dimethyl ether)", "ωB97M-V": 11.0, "PBE0-D3(BJ)": 10.92, "r²SCAN-D4": 11.0, "B2GP-PLYP-D3(BJ)": 10.93, "CCSD(T)": 10.96}, {"member": "e⁻ + NiCl2(thf) → NiCl(thf)⁺ + Cl + 2 e⁻ (L = thf, tetrahydrofuran)", "ωB97M-V": 10.8, "PBE0-D3(BJ)": 10.71, "r²SCAN-D4": 10.76, "B2GP-PLYP-D3(BJ)": 10.73}, {"member": "e⁻ + NiCl2(SMe2) → NiCl(SMe2)⁺ + Cl + 2 e⁻ (L = SMe2, dimethyl sulfide)", "note": "In r²SCAN-D4, NiCl(SMe2)⁺ slid away from the electronic state that it started in.", "ωB97M-V": 10.99, "PBE0-D3(BJ)": 10.91, "r²SCAN-D4": 10.98, "B2GP-PLYP-D3(BJ)": 10.92, "CCSD(T)": 11.04}], "agreement": {"margin": 0.05, "all methods": {"on_each_member's_sign": {"agree": 14, "disagree": 0}, "on_each_pair's_order": {"agree": 80, "disagree": 0, "too_close_to_tell": 11}}, "PBE0-D3(BJ) against ωB97M-V": {"on_each_member's_sign": {"agree": 14, "disagree": 0}, "on_each_pair's_order": {"agree": 85, "disagree": 0, "too_close_to_tell": 6}, "mean_difference": -0.0693, "mean_absolute_difference_as_percent_of_the_mean_size": 0.6, "mean_absolute_difference_in_changes_between_members_as_percent_of_their_mean_size": 7.0}, "r²SCAN-D4 against ωB97M-V": {"on_each_member's_sign": {"agree": 14, "disagree": 0}, "on_each_pair's_order": {"agree": 83, "disagree": 0, "too_close_to_tell": 8}, "mean_difference": 0.0236, "mean_absolute_difference_as_percent_of_the_mean_size": 0.4, "mean_absolute_difference_in_changes_between_members_as_percent_of_their_mean_size": 11.4}, "B2GP-PLYP-D3(BJ) against ωB97M-V": {"on_each_member's_sign": {"agree": 14, "disagree": 0}, "on_each_pair's_order": {"agree": 83, "disagree": 0, "too_close_to_tell": 8}, "mean_difference": -0.0579, "mean_absolute_difference_as_percent_of_the_mean_size": 0.5, "mean_absolute_difference_in_changes_between_members_as_percent_of_their_mean_size": 6.6}, "CCSD(T) against ωB97M-V": {"on_each_member's_sign": {"agree": 9, "disagree": 0}, "on_each_pair's_order": {"agree": 31, "disagree": 0, "too_close_to_tell": 5}, "mean_difference": 0.0433, "mean_absolute_difference_as_percent_of_the_mean_size": 0.5, "mean_absolute_difference_in_changes_between_members_as_percent_of_their_mean_size": 17.0}}}, {"quantity": "the threshold at 0 K of dissociative attachment, with the electron on what remains, in eV"}]}